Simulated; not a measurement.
{"formula": "Zn5Te4S", "space_group": "Imm2", "property": "Seebeck coefficient against doping and temperature", "of": {"carriers": "electrons"}, "method": {"name": "Boltzmann equation at a constant relaxation time, on r²SCAN's bands with spin–orbit coupling and without rVV10", "program": "The DFT code and BoltzTraP2 26.3.1", "known_error": "In our only tests with gaps over 1 eV in r²SCAN, on three oxides and TiCoSb, whose gaps reach 2.2 eV, it fell short of all 14 measured coefficients, typically by a third. Our checks add no k-points between the lines that a note describes, so a value can occasionally be off by several times what they show, above all where many bands cross near an edge, as in a supercell."}, "notes": ["Each mass is that of one parabolic band with as many electrons and the same conductivity or Seebeck coefficient.", "The values without an axis are for grains of all orientations side by side.", "While one sign of carrier conducts, the coefficient depends on how the relaxation time changes with energy, and not on its length. The second set of values has scattering in proportion to the density of states, which in doped crystals missed measurements by more, nearly always falling short, and sometimes had the wrong sign.", "Doping only moves the Fermi level in the static crystal's bands, which is crude at 10²¹ per cm³. Phonon drag and polarons are left out, and whether the crystal can be so doped or so heated isn't calculated.", "The remaining notes are on the crystal's structure and ground state.", "The gap in r²SCAN+rVV10 is typically 20 to 30% too narrow, by our tests.", "With spin–orbit coupling a gap in r²SCAN+rVV10 is usually too narrow, so it needn't be nearer the real one than the gap without."], "caution": "Some of these results are doubtful; see the notes after them.", "structure": {"cell": {"a": 4.204, "b": 21.059, "c": 5.909}, "sites": [["Zn", "2a", 0, 0, 0], ["Zn", "4d", 0, 0.2007, 0.0522], ["Zn", "4d", 0, 0.4113, 0.0535], ["Te", "4d", 0, 0.0953, 0.2894], ["Te", "4d", 0, 0.3048, 0.2916], ["S", "2b", 0, 0.5, 0.2928]], "relaxed_in": "r²SCAN+rVV10", "starting_structure": "a calculated one, made by putting other elements into a structure from the Materials Project or the Crystallography Open Database and relaxing it with the learned potential PET-OMat"}, "values": {"net_doping_per_cm3": [1e+18, 1e+19, 1e+20, 1e+21], "seebeck_coefficient_microvolt_per_K": {"300 K": [-249, -92, -29, null], "600 K": [-343, -163, -72, null], "900 K": [-412, -227, -117, null]}, "seebeck_coefficient_with_scattering_by_density_of_states_microvolt_per_K": {"300 K": [-199, -52, 14, null], "600 K": [-282, -104, 15, null], "900 K": [-335, -148, -3, null]}, "seebeck_coefficient_by_axis_microvolt_per_K": {"a": {"300 K": [-251, -95, -41, null], "600 K": [-349, -172, -102, null], "900 K": [-433, -252, -158, null]}, "b": {"300 K": [-248, -90, -15, null], "600 K": [-337, -155, -37, null], "900 K": [-394, -205, -69, null]}, "c": {"300 K": [-249, -92, -26, null], "600 K": [-342, -162, -58, null], "900 K": [-405, -218, -90, null]}}, "conductivity_over_relaxation_time_1e18_per_ohm_m_s": {"300 K": [0.18, 1.6, 9.5, null], "600 K": [0.16, 1.5, 9.0, null], "900 K": [0.13, 1.2, 8.3, null]}, "conductivity_over_relaxation_time_by_axis_1e18_per_ohm_m_s": {"a": {"300 K": [0.18, 1.7, 12, null], "600 K": [0.16, 1.6, 12, null], "900 K": [0.15, 1.4, 12, null]}, "b": {"300 K": [0.17, 1.5, 7.2, null], "600 K": [0.14, 1.3, 6.5, null], "900 K": [0.12, 1.1, 5.6, null]}, "c": {"300 K": [0.18, 1.6, 9.5, null], "600 K": [0.16, 1.5, 8.7, null], "900 K": [0.13, 1.3, 7.6, null]}}, "undoped_seebeck_coefficient_microvolt_per_K": {"900 K": -353}, "undoped_seebeck_coefficient_with_scattering_by_density_of_states_microvolt_per_K": {"900 K": -728}, "undoped_seebeck_coefficient_by_axis_microvolt_per_K": {"a": {"900 K": -76}, "b": {"900 K": -781}, "c": {"900 K": -464}}, "undoped_conductivity_over_relaxation_time_1e18_per_ohm_m_s": {"900 K": 0.00079}, "undoped_conductivity_over_relaxation_time_by_axis_1e18_per_ohm_m_s": {"a": {"900 K": 0.0011}, "b": {"900 K": 0.00052}, "c": {"900 K": 0.00073}}, "undoped_carriers_of_each_sign_per_cm3": {"900 K": 4300000000000000.0}, "fermi_level_above_the_conduction_band_bottom_eV": {"300 K": [0.0, 0.1, 0.38, null], "600 K": [-0.07, 0.07, 0.35, null], "900 K": [-0.17, 0.02, 0.3, null]}, "conductivity_mass_in_electron_masses": {"300 K": [0.16, 0.18, 0.3, null], "600 K": [0.18, 0.19, 0.31, null], "900 K": [0.21, 0.23, 0.34, null]}, "seebeck_mass_in_electron_masses": {"300 K": [0.15, 0.15, 0.21, null], "600 K": [0.15, 0.16, 0.27, null], "900 K": [0.18, 0.19, 0.31, null]}, "highest_power_factor_over_relaxation_time_1e10_W_per_m_K2_s": {"300 K": 3.9, "600 K": 11, "900 K": 20}, "doping_at_that_power_factor_per_cm3": {"300 K": 3e+20, "600 K": 3e+20, "900 K": 4e+20}, "seebeck_coefficient_at_that_power_factor_microvolt_per_K": {"300 K": -47, "600 K": -76, "900 K": -97}, "with_a_coefficient_of_at_least_100_microvolt_per_K": {"highest_power_factor_over_relaxation_time_1e10_W_per_m_K2_s": {"300 K": 1.5, "600 K": 4.0, "900 K": 19}, "doping_at_that_power_factor_per_cm3": {"300 K": 5e+18, "600 K": 2e+19, "900 K": 3e+20}, "seebeck_coefficient_at_that_power_factor_microvolt_per_K": {"300 K": -136, "600 K": -134, "900 K": -101}}, "gap_of_these_bands_eV": 1.36}, "ground_state": {"method": "r²SCAN+rVV10", "program": "dft", "energy_above_hull_meV_per_atom": 30, "magnetic_order": "none"}, "notes_on_the_results": {"notes": ["The bands have a gap of 1.36 eV, against a gap of 1.51 eV without spin–orbit coupling.", "Within 0.3 eV of their bottom, the conduction bands have minima at Γ (one valley).", "The sums count the calculated bands' states within 1.2 eV of the band edges, with BoltzTraP2's limit on the Fermi function's argument (fd._FD_XMAX) set to 60. For the second set, our script finds the mean squared velocity at each energy in bins of 0.005 meV, on up to eight randomly shifted k-meshes.", "BoltzTraP2 interpolated the bands from 244 k-points that symmetry leaves distinct, and misses further points near the edges by about 1 meV. The crystal's lattice planes lie up to 10.5 Å apart, so each k-point near a band edge was put on a line of 16 across the zone, at right angles to those planes. As a check, the sums were repeated with lines of half as many, and with a Fourier series that is smoother from one line to the next, each time with other random shifts. That changes the given tables of Seebeck coefficients and conductivities by 2% or less, with a coefficient's size taken as at least 86 μV/K and at most 500.", "The undoped values hang on the gap, and the coefficient above all on the assumption that electrons and holes have the same relaxation time. At 900 K they hold only for a perfect crystal, since a real one's defects can outnumber so few carriers. At 300 and 600 K so few carriers cross the gap that they aren't given.", "A null Seebeck coefficient at one doping is where the Fermi level would lie over 0.5 eV beyond the gap, which wasn't calculated.", "The highest power factor is sought among the dopings of 10¹⁷ to 10²¹ per cm³ that give the coefficient the carriers' own sign, and leave the Fermi level within 0.5 eV of the gap. At 300, 600 and 900 K it is still rising at one of those limits. At 300, 600 and 900 K its coefficient is under 100 μV/K in size, so the carriers' own conduction of heat would leave a poor thermoelectric."]}, "run_times": {"this_property": ["r²SCAN single point, 2 runs (10 atoms): 11 s (40 k-points) and 23 s (200 k-points) on 4 vCPUs (AMD EPYC).", "r²SCAN single point with band energies, 2 runs (10 atoms, 40 k-points): 10 s (bands at 8 k-points) and 23 s (bands at 60 k-points) on 4 vCPUs (AMD EPYC).", "r²SCAN+SOC single point with band energies, 3 runs (10 atoms, 40 k-points): from 21 s (bands at 40 k-points) to 31 s (bands at 58 k-points) on 16 vCPUs (AMD EPYC), summing to 77 s.", "r²SCAN+SOC single point with band energies (10 atoms, 40 k-points, bands at 143 k-points): 9.0 min on 4 vCPUs (Intel Xeon).", "BoltzTraP2, band interpolation and Boltzmann transport, 3 runs (10 atoms, 12 bands): from 16 s (244 irreducible k-points) to 17 s (161 irreducible k-points) on 4 vCPUs (AMD EPYC), summing to 50 s.", "BoltzTraP2, band interpolation and search for valleys (10 atoms, 12 bands, 107 irreducible k-points): 3 s on 4 vCPUs (Intel Xeon).", "Together these used 65 vCPU-minutes."]}}